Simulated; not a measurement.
{"material": "amorphous La₀.₉Y₀.₁O₁.₀₉N₀.₂₇ on 4H-SiC", "family": "amorphous insulators on GaN and silicon carbide", "design": {"channel": "4H-SiC", "host": "La", "guest": "Y", "share": 0.1, "nitrogen": 0.2}, "what": "one periodic stack of partly crystallised La₀.₉Y₀.₁O₁.₀₉N₀.₂₇ and 4H-SiC(0001), with two interfaces", "formula": "La35Y4C120H24N13O51Si120", "method": "Quenched from the melt with the learned potential PET-MAD, and partly relaxed in r²SCAN with the channel's inner planes held. The barriers use this stack's line-up, HSE06 edges for the channel, and dielectric-dependent PBE0 edges for the vibrating glass. The channel is two mirrored halves, whose backs are capped with hydrogen and face each other across a gap.", "check_against_measurements": {"summary": "Barriers for holes were compared with 18 photoemission values from three groups, mostly of simple oxides on GaN. A change of insulator within one group's values was 0.63 eV off, against 1.03 eV for predicting no change, but among the metal oxides alone it was hardly better than predicting no change. Barriers for electrons failed the same check (1.6 eV off, no better than no change), and oxynitrides, the interface's own dipole and the other properties are unchecked.", "properties": {"barrier for holes": {"bar": "missed, with an error in a change of 0.63 eV, where 0.5 was allowed and predicting no change gives 1.03", "least_change_taken_as_resolved": "0.65 eV"}}, "failed": {"barrier for electrons": "an error in a change of 1.63 eV, against a bar of 0.50 and 1.60 for predicting no change"}}, "known_limit": "Against 12 measured cases on GaN and SiC, ten of this method's conduction edges were within about 0.8 eV, as often high as low. MgO's was about 3 eV too low, and that of an oxide of Al and Ti 1.5 eV too high. So a change in the barrier for electrons between insulators was no better than predicting none.", "caveats": ["By our own rule, a cell is partly crystallised if its cations' strongest Bragg peak is over half a perfect crystal's. Glassy ones have 0.15 to 0.4 of it, and some lie between.", "The hybrid's gaps of these glasses can miss those of real films by about 2 eV either way. Silica's is 9.9 eV against a measured 8.9 (Afanas'ev and Stesmans, 2000), and MgO's barriers on GaN are 2.3 eV for holes and 0.1 for electrons, against a measured 1.2 and 2.8 (Supardan and colleagues, 2019)."], "quench_ps": 13.8, "partly_crystallised": true, "strongest_bragg_peak_of_the_cations": 0.528, "barriers_ev": {"electrons": -0.32, "holes": 0.525}, "r2scan_gap_at_one_k_point_ev": 1.559, "largest_force_left_ev_angstrom": 0.166, "structure_from_learned_potential": {"lattice_angstrom": [[9.228, 5.328, 0.0], [-9.228, 5.328, 0.0], [0.0, 0.0, 48.881]], "sites_fractional": [["Si", 0.9965, 0.4967, 0.5611], ["Si", 0.1654, 0.8303, 0.5616], ["Si", 0.0106, 0.0051, 0.5637], ["Si", 0.1627, 0.3304, 0.5534], ["Si", 0.326, 0.6618, 0.5615], ["Si", 0.3381, 0.1758, 0.5602], ["Si", 0.5003, 0.5016, 0.5604], ["Si", 0.6651, 0.8311, 0.5615], ["Si", 0.4991, 0.0069, 0.5646], ["Si", 0.668, 0.3404, 0.561], ["Si", 0.8392, 0.6713, 0.5612], ["Si", 0.8339, 0.1627, 0.5619], ["C", 0.1637, 0.6637, 0.5478], ["C", 0.3326, 0.0023, 0.5491], ["C", 0.1687, 0.1667, 0.5462], ["C", 0.3331, 0.5008, 0.5471], ["C", 0.4966, 0.8336, 0.5499], ["C", 0.5029, 0.3382, 0.5469], ["C", 0.6677, 0.667, 0.5481], ["C", 0.8355, 0.9981, 0.5491], ["C", 0.6683, 0.1693, 0.5494], ["C", 0.8352, 0.5029, 0.5476], ["C", 0.0036, 0.837, 0.5482], ["C", 0.9949, 0.3307, 0.547], ["Si", 0.166, 0.6666, 0.5094], ["Si", 0.3334, 0.0002, 0.51], ["Si", 0.1666, 0.1656, 0.5083], ["Si", 0.3338, 0.5006, 0.5084], ["Si", 0.4992, 0.834, 0.5103], ["Si", 0.5009, 0.3342, 0.5089], ["Si", 0.6672, 0.6669, 0.5095], ["Si", 0.8336, 0.9992, 0.51], ["Si", 0.6665, 0.1665, 0.5102], ["Si", 0.8338, 0.5007, 0.5093], ["Si", 0.0007, 0.8343, 0.5097], ["Si", 0.9983, 0.3326, 0.5085], ["C", 0.1667, 0.5, 0.4964], ["C", 0.3333, 0.8333, 0.4964], ["C", 0.1667, 1.0, 0.4964], ["C", 0.3333, 0.3333, 0.4964], ["C", 0.5, 0.6667, 0.4964], ["C", 0.5, 0.1667, 0.4964], ["C", 0.6667, 0.5, 0.4964], ["C", 0.8333, 0.8333, 0.4964], ["C", 0.6667, 1.0, 0.4964], ["C", 0.8333, 0.3333, 0.4964], ["C", 0.0, 0.6667, 0.4964], ["C", 0.0, 0.1667, 0.4964], ["Si", 0.1667, 0.5, 0.4576], ["Si", 0.3333, 0.8333, 0.4576], ["Si", 0.1667, 1.0, 0.4576], ["Si", 0.3333, 0.3333, 0.4576], ["Si", 0.5, 0.6667, 0.4576], ["Si", 0.5, 0.1667, 0.4576], ["Si", 0.6667, 0.5, 0.4576], ["Si", 0.8333, 0.8333, 0.4576], ["Si", 0.6667, 1.0, 0.4576], ["Si", 0.8333, 0.3333, 0.4576], ["Si", 0.0, 0.6667, 0.4576], ["Si", 0.0, 0.1667, 0.4576], ["C", 0.1667, 0.6667, 0.4447], ["C", 0.3333, 0.0, 0.4447], ["C", 0.1667, 0.1667, 0.4447], ["C", 0.3333, 0.5, 0.4447], ["C", 0.5, 0.8333, 0.4447], ["C", 0.5, 0.3333, 0.4447], ["C", 0.6667, 0.6667, 0.4447], ["C", 0.8333, 0.0, 0.4447], ["C", 0.6667, 0.1667, 0.4447], ["C", 0.8333, 0.5, 0.4447], ["C", 0.0, 0.8333, 0.4447], ["C", 0.0, 0.3333, 0.4447], ["Si", 0.1667, 0.6667, 0.4061], ["Si", 0.3333, 0.0, 0.4061], ["Si", 0.1667, 0.1667, 0.4061], ["Si", 0.3333, 0.5, 0.4061], ["Si", 0.5, 0.8333, 0.4061], ["Si", 0.5, 0.3333, 0.4061], ["Si", 0.6667, 0.6667, 0.4061], ["Si", 0.8333, 0.0, 0.4061], ["Si", 0.6667, 0.1667, 0.4061], ["Si", 0.8333, 0.5, 0.4061], ["Si", 0.0, 0.8333, 0.4061], ["Si", 0.0, 0.3333, 0.4061], ["C", 1.0, 0.5, 0.3933], ["C", 0.1667, 0.8333, 0.3933], ["C", 0.0, 0.0, 0.3933], ["C", 0.1667, 0.3333, 0.3933], ["C", 0.3333, 0.6667, 0.3933], ["C", 0.3333, 0.1667, 0.3933], ["C", 0.5, 0.5, 0.3933], ["C", 0.6667, 0.8333, 0.3933], ["C", 0.5, 1.0, 0.3933], ["C", 0.6667, 0.3333, 0.3933], ["C", 0.8333, 0.6667, 0.3933], ["C", 0.8333, 0.1667, 0.3933], ["Si", 1.0, 0.5, 0.3546], ["Si", 0.1667, 0.8333, 0.3546], ["Si", 0.0, 0.0, 0.3546], ["Si", 0.1667, 0.3333, 0.3546], ["Si", 0.3333, 0.6667, 0.3546], ["Si", 0.3333, 0.1667, 0.3546], ["Si", 0.5, 0.5, 0.3546], ["Si", 0.6667, 0.8333, 0.3546], ["Si", 0.5, 1.0, 0.3546], ["Si", 0.6667, 0.3333, 0.3546], ["Si", 0.8333, 0.6667, 0.3546], ["Si", 0.8333, 0.1667, 0.3546], ["C", 0.1667, 0.6667, 0.3417], ["C", 0.3333, 0.0, 0.3417], ["C", 0.1667, 0.1667, 0.3417], ["C", 0.3333, 0.5, 0.3417], ["C", 0.5, 0.8333, 0.3417], ["C", 0.5, 0.3333, 0.3417], ["C", 0.6667, 0.6667, 0.3417], ["C", 0.8333, 0.0, 0.3417], ["C", 0.6667, 0.1667, 0.3417], ["C", 0.8333, 0.5, 0.3417], ["C", 0.0, 0.8333, 0.3417], ["C", 0.0, 0.3333, 0.3417], ["H", 0.1667, 0.6667, 0.3198], ["H", 0.3333, 0.0, 0.3198], ["H", 0.1667, 0.1667, 0.3198], ["H", 0.3333, 0.5, 0.3198], ["H", 0.5, 0.8333, 0.3198], ["H", 0.5, 0.3333, 0.3198], ["H", 0.6667, 0.6667, 0.3198], ["H", 0.8333, 0.0, 0.3198], ["H", 0.6667, 0.1667, 0.3198], ["H", 0.8333, 0.5, 0.3198], ["H", 0.0, 0.8333, 0.3198], ["H", 0.0, 0.3333, 0.3198], ["Si", 0.9926, 0.4958, 0.0001], ["Si", 0.1653, 0.8329, 0.9976], ["Si", 0.0058, 0.0143, 0.9993], ["Si", 0.1688, 0.345, 0.9972], ["Si", 0.3456, 0.6751, 0.9984], ["Si", 0.3321, 0.1705, 0.9982], ["Si", 0.5078, 0.5045, 0.9991], ["Si", 0.6761, 0.8347, 0.0004], ["Si", 0.4981, 0.0043, 0.0001], ["Si", 0.6652, 0.3347, 0.0042], ["Si", 0.8341, 0.6674, 0.001], ["Si", 0.8297, 0.1651, 0.9991], ["C", 0.1679, 0.666, 0.0107], ["C", 0.3299, 0.0001, 0.0121], ["C", 0.1703, 0.1767, 0.0124], ["C", 0.3398, 0.5065, 0.0118], ["C", 0.5074, 0.8403, 0.0123], ["C", 0.4986, 0.3347, 0.0134], ["C", 0.6697, 0.668, 0.0138], ["C", 0.8361, 0.004, 0.0132], ["C", 0.666, 0.1675, 0.0133], ["C", 0.8332, 0.5021, 0.0144], ["C", 0.002, 0.8389, 0.0114], ["C", 0.9968, 0.3325, 0.0123], ["Si", 0.1673, 0.6666, 0.0505], ["Si", 0.3319, 0.9996, 0.0509], ["Si", 0.1674, 0.1689, 0.0508], ["Si", 0.3343, 0.5009, 0.0507], ["Si", 0.5011, 0.8342, 0.0512], ["Si", 0.4992, 0.3334, 0.0517], ["Si", 0.6668, 0.6668, 0.0518], ["Si", 0.8342, 0.001, 0.0515], ["Si", 0.6666, 0.1665, 0.0519], ["Si", 0.8333, 0.5002, 0.0524], ["Si", 0.001, 0.835, 0.0508], ["Si", 0.9998, 0.3328, 0.051], ["C", 0.1667, 0.5, 0.0643], ["C", 0.3333, 0.8333, 0.0643], ["C", 0.1667, 1.0, 0.0643], ["C", 0.3333, 0.3333, 0.0643], ["C", 0.5, 0.6667, 0.0643], ["C", 0.5, 0.1667, 0.0643], ["C", 0.6667, 0.5, 0.0643], ["C", 0.8333, 0.8333, 0.0643], ["C", 0.6667, 1.0, 0.0643], ["C", 0.8333, 0.3333, 0.0643], ["C", 0.0, 0.6667, 0.0643], ["C", 0.0, 0.1667, 0.0643], ["Si", 0.1667, 0.5, 0.103], ["Si", 0.3333, 0.8333, 0.103], ["Si", 0.1667, 1.0, 0.103], ["Si", 0.3333, 0.3333, 0.103], ["Si", 0.5, 0.6667, 0.103], ["Si", 0.5, 0.1667, 0.103], ["Si", 0.6667, 0.5, 0.103], ["Si", 0.8333, 0.8333, 0.103], ["Si", 0.6667, 1.0, 0.103], ["Si", 0.8333, 0.3333, 0.103], ["Si", 0.0, 0.6667, 0.103], ["Si", 0.0, 0.1667, 0.103], ["C", 0.1667, 0.6667, 0.1159], ["C", 0.3333, 0.0, 0.1159], ["C", 0.1667, 0.1667, 0.1159], ["C", 0.3333, 0.5, 0.1159], ["C", 0.5, 0.8333, 0.1159], ["C", 0.5, 0.3333, 0.1159], ["C", 0.6667, 0.6667, 0.1159], ["C", 0.8333, 0.0, 0.1159], ["C", 0.6667, 0.1667, 0.1159], ["C", 0.8333, 0.5, 0.1159], ["C", 0.0, 0.8333, 0.1159], ["C", 0.0, 0.3333, 0.1159], ["Si", 0.1667, 0.6667, 0.1545], ["Si", 0.3333, 0.0, 0.1545], ["Si", 0.1667, 0.1667, 0.1545], ["Si", 0.3333, 0.5, 0.1545], ["Si", 0.5, 0.8333, 0.1545], ["Si", 0.5, 0.3333, 0.1545], ["Si", 0.6667, 0.6667, 0.1545], ["Si", 0.8333, 0.0, 0.1545], ["Si", 0.6667, 0.1667, 0.1545], ["Si", 0.8333, 0.5, 0.1545], ["Si", 0.0, 0.8333, 0.1545], ["Si", 0.0, 0.3333, 0.1545], ["C", 1.0, 0.5, 0.1673], ["C", 0.1667, 0.8333, 0.1673], ["C", 0.0, 0.0, 0.1673], ["C", 0.1667, 0.3333, 0.1673], ["C", 0.3333, 0.6667, 0.1673], ["C", 0.3333, 0.1667, 0.1673], ["C", 0.5, 0.5, 0.1673], ["C", 0.6667, 0.8333, 0.1673], ["C", 0.5, 1.0, 0.1673], ["C", 0.6667, 0.3333, 0.1673], ["C", 0.8333, 0.6667, 0.1673], ["C", 0.8333, 0.1667, 0.1673], ["Si", 1.0, 0.5, 0.206], ["Si", 0.1667, 0.8333, 0.206], ["Si", 0.0, 0.0, 0.206], ["Si", 0.1667, 0.3333, 0.206], ["Si", 0.3333, 0.6667, 0.206], ["Si", 0.3333, 0.1667, 0.206], ["Si", 0.5, 0.5, 0.206], ["Si", 0.6667, 0.8333, 0.206], ["Si", 0.5, 1.0, 0.206], ["Si", 0.6667, 0.3333, 0.206], ["Si", 0.8333, 0.6667, 0.206], ["Si", 0.8333, 0.1667, 0.206], ["C", 0.1667, 0.6667, 0.2189], ["C", 0.3333, 0.0, 0.2189], ["C", 0.1667, 0.1667, 0.2189], ["C", 0.3333, 0.5, 0.2189], ["C", 0.5, 0.8333, 0.2189], ["C", 0.5, 0.3333, 0.2189], ["C", 0.6667, 0.6667, 0.2189], ["C", 0.8333, 0.0, 0.2189], ["C", 0.6667, 0.1667, 0.2189], ["C", 0.8333, 0.5, 0.2189], ["C", 0.0, 0.8333, 0.2189], ["C", 0.0, 0.3333, 0.2189], ["H", 0.1667, 0.6667, 0.2408], ["H", 0.3333, 0.0, 0.2408], ["H", 0.1667, 0.1667, 0.2408], ["H", 0.3333, 0.5, 0.2408], ["H", 0.5, 0.8333, 0.2408], ["H", 0.5, 0.3333, 0.2408], ["H", 0.6667, 0.6667, 0.2408], ["H", 0.8333, 0.0, 0.2408], ["H", 0.6667, 0.1667, 0.2408], ["H", 0.8333, 0.5, 0.2408], ["H", 0.0, 0.8333, 0.2408], ["H", 0.0, 0.3333, 0.2408], ["O", 0.7889, 0.7792, 0.7255], ["La", 0.0893, 0.6273, 0.6299], ["La", 0.7416, 0.4427, 0.941], ["O", 0.5195, 0.338, 0.9109], ["La", 0.3739, 0.9232, 0.6966], ["La", 0.618, 0.9376, 0.9388], ["N", 0.5849, 0.389, 0.848], ["La", 0.1769, 0.6754, 0.8141], ["O", 0.1599, 0.8232, 0.9635], ["O", 0.8749, 0.8157, 0.8455], ["O", 0.7188, 0.3066, 0.7972], ["La", 0.706, 0.2172, 0.6236], ["O", 0.2677, 0.2436, 0.6494], ["O", 0.1104, 0.4573, 0.7939], ["O", 0.1427, 0.2362, 0.776], ["O", 0.8451, 0.1598, 0.5955], ["O", 0.6043, 0.793, 0.8659], ["O", 0.5164, 0.0225, 0.901], ["O", 0.8486, 0.6773, 0.5943], ["N", 0.1677, 0.3726, 0.963], ["La", 0.2431, 0.024, 0.623], ["O", 0.5301, 0.506, 0.9662], ["O", 0.8358, 0.9955, 0.9149], ["La", 0.0171, 0.7432, 0.8749], ["O", 0.302, 0.5846, 0.8425], ["N", 0.5509, 0.89, 0.7205], ["O", 0.8134, 0.7937, 0.6499], ["La", 0.4154, 0.8424, 0.8662], ["O", 0.21, 0.6909, 0.8941], ["La", 0.1068, 0.4255, 0.8731], ["O", 0.4728, 0.1693, 0.7089], ["O", 0.3446, 0.2079, 0.5927], ["La", 0.8959, 0.2297, 0.8063], ["N", 0.0886, 0.1963, 0.8424], ["O", 0.8315, 0.6511, 0.9679], ["O", 0.9902, 0.4766, 0.5941], ["O", 0.413, 0.4084, 0.7209], ["N", 0.2848, 0.8448, 0.6521], ["La", 0.5939, 0.5504, 0.8812], ["La", 0.4142, 0.832, 0.7598], ["La", 0.2444, 0.3705, 0.6116], ["O", 0.4844, 0.503, 0.5937], ["N", 0.4978, 0.0216, 0.5995], ["La", 0.1066, 0.3983, 0.7476], ["O", 0.6607, 0.8221, 0.5951], ["O", 0.8249, 0.9827, 0.7947], ["O", 0.7298, 0.1235, 0.848], ["O", 0.4351, 0.0622, 0.7686], ["O", 0.8074, 0.1495, 0.9658], ["O", 0.9985, 0.6983, 0.7914], ["La", 0.5792, 0.5697, 0.7536], ["O", 0.0653, 0.9539, 0.7579], ["O", 0.3039, 0.6324, 0.5947], ["La", 0.9123, 0.8411, 0.9376], ["O", 0.9694, 0.5446, 0.8436], ["Y", 0.775, 0.5153, 0.8168], ["La", 0.601, 0.4006, 0.6915], ["N", 0.8997, 0.3425, 0.9074], ["La", 0.624, 0.7846, 0.8151], ["La", 0.6759, 0.5652, 0.6255], ["O", 0.4979, 0.0137, 0.9666], ["La", 0.2963, 0.3979, 0.8088], ["La", 0.3269, 0.0162, 0.9341], ["La", 0.8461, 0.0045, 0.8679], ["La", 0.893, 0.0243, 0.7454], ["O", 0.1011, 0.2184, 0.7183], ["La", 0.9727, 0.7176, 0.7452], ["O", 0.1755, 0.4769, 0.6469], ["N", 0.2362, 0.9613, 0.8388], ["La", 0.2914, 0.1796, 0.7464], ["O", 0.3696, 0.6995, 0.965], ["O", 0.6803, 0.9834, 0.649], ["O", 0.1209, 0.9605, 0.9029], ["O", 0.6679, 0.3596, 0.5941], ["O", 0.1638, 0.8139, 0.595], ["N", 0.8101, 0.6249, 0.9058], ["O", 0.2039, 0.7518, 0.7322], ["La", 0.475, 0.1221, 0.8145], ["O", 0.6974, 0.8297, 0.9674], ["La", 0.6725, 0.8026, 0.6857], ["La", 0.6663, 0.2441, 0.7498], ["Y", 0.3509, 0.3592, 0.9406], ["La", 0.4628, 0.8262, 0.6246], ["La", 0.6908, 0.2649, 0.8802], ["O", 0.9608, 0.4841, 0.9671], ["La", 0.1613, 0.589, 0.9404], ["O", 0.7085, 0.6482, 0.7934], ["O", 0.4332, 0.6349, 0.7801], ["O", 0.4455, 0.3409, 0.7795], ["Y", 0.8431, 0.9604, 0.6206], ["O", 0.7394, 0.4759, 0.7322], ["O", 0.7311, 0.4115, 0.6529], ["La", 0.0425, 0.9515, 0.8099], ["O", 0.4563, 0.8823, 0.8141], ["N", 0.877, 0.2373, 0.7555], ["N", 0.3351, 0.1764, 0.9638], ["N", 0.1975, 0.3192, 0.903], ["La", 0.2492, 0.1687, 0.8732], ["O", 0.0075, 0.0357, 0.9662], ["La", 0.2614, 0.3844, 0.6822], ["N", 0.0442, 0.0303, 0.5977], ["O", 0.5249, 0.5616, 0.6696], ["Y", 0.9866, 0.218, 0.9346]]}, "structure_after_r2scan": {"lattice_angstrom": [[9.228, 5.328, 0.0], [-9.228, 5.328, 0.0], [0.0, 0.0, 48.881]], "sites_fractional": [["Si", 0.9955, 0.4973, 0.5601], ["Si", 0.1618, 0.8267, 0.5615], ["Si", 0.0082, 0.0017, 0.5634], ["Si", 0.1665, 0.3354, 0.5492], ["Si", 0.3242, 0.6612, 0.5614], ["Si", 0.3404, 0.1731, 0.5604], ["Si", 0.4968, 0.4981, 0.561], ["Si", 0.6638, 0.8301, 0.5602], ["Si", 0.4994, 0.0011, 0.5648], ["Si", 0.6687, 0.3358, 0.5614], ["Si", 0.8325, 0.6694, 0.5619], ["Si", 0.8389, 0.1621, 0.5612], ["C", 0.163, 0.6632, 0.5474], ["C", 0.3319, 0.9995, 0.5496], ["C", 0.1695, 0.1688, 0.5473], ["C", 0.334, 0.5023, 0.5467], ["C", 0.4953, 0.8317, 0.5494], ["C", 0.5034, 0.3357, 0.5473], ["C", 0.6637, 0.6641, 0.5479], ["C", 0.8357, 0.9964, 0.5484], ["C", 0.6694, 0.1662, 0.5497], ["C", 0.8327, 0.5021, 0.548], ["C", 0.0005, 0.8337, 0.5484], ["C", 0.9975, 0.3319, 0.5465], ["Si", 0.1659, 0.6669, 0.5092], ["Si", 0.3338, 0.9997, 0.5102], ["Si", 0.1667, 0.1653, 0.5081], ["Si", 0.3351, 0.502, 0.5078], ["Si", 0.4985, 0.8337, 0.5102], ["Si", 0.5016, 0.334, 0.5092], ["Si", 0.6665, 0.6657, 0.5095], ["Si", 0.8334, 0.9984, 0.5098], ["Si", 0.6665, 0.1655, 0.5103], ["Si", 0.8331, 0.5012, 0.5096], ["Si", 0.9993, 0.8331, 0.5099], ["Si", 0.998, 0.3329, 0.5077], ["C", 0.1667, 0.5, 0.4964], ["C", 0.3333, 0.8333, 0.4964], ["C", 0.1667, 1.0, 0.4964], ["C", 0.3333, 0.3333, 0.4964], ["C", 0.5, 0.6667, 0.4964], ["C", 0.5, 0.1667, 0.4964], ["C", 0.6667, 0.5, 0.4964], ["C", 0.8333, 0.8333, 0.4964], ["C", 0.6667, 1.0, 0.4964], ["C", 0.8333, 0.3333, 0.4964], ["C", 0.0, 0.6667, 0.4964], ["C", 0.0, 0.1667, 0.4964], ["Si", 0.1667, 0.5, 0.4576], ["Si", 0.3333, 0.8333, 0.4576], ["Si", 0.1667, 1.0, 0.4576], ["Si", 0.3333, 0.3333, 0.4576], ["Si", 0.5, 0.6667, 0.4576], ["Si", 0.5, 0.1667, 0.4576], ["Si", 0.6667, 0.5, 0.4576], ["Si", 0.8333, 0.8333, 0.4576], ["Si", 0.6667, 1.0, 0.4576], ["Si", 0.8333, 0.3333, 0.4576], ["Si", 0.0, 0.6667, 0.4576], ["Si", 0.0, 0.1667, 0.4576], ["C", 0.1667, 0.6667, 0.4447], ["C", 0.3333, 0.0, 0.4447], ["C", 0.1667, 0.1667, 0.4447], ["C", 0.3333, 0.5, 0.4447], ["C", 0.5, 0.8333, 0.4447], ["C", 0.5, 0.3333, 0.4447], ["C", 0.6667, 0.6667, 0.4447], ["C", 0.8333, 0.0, 0.4447], ["C", 0.6667, 0.1667, 0.4447], ["C", 0.8333, 0.5, 0.4447], ["C", 0.0, 0.8333, 0.4447], ["C", 0.0, 0.3333, 0.4447], ["Si", 0.1667, 0.6667, 0.4061], ["Si", 0.3333, 0.0, 0.4061], ["Si", 0.1667, 0.1667, 0.4061], ["Si", 0.3333, 0.5, 0.4061], ["Si", 0.5, 0.8333, 0.4061], ["Si", 0.5, 0.3333, 0.4061], ["Si", 0.6667, 0.6667, 0.4061], ["Si", 0.8333, 0.0, 0.4061], ["Si", 0.6667, 0.1667, 0.4061], ["Si", 0.8333, 0.5, 0.4061], ["Si", 0.0, 0.8333, 0.4061], ["Si", 0.0, 0.3333, 0.4061], ["C", 1.0, 0.5, 0.3933], ["C", 0.1667, 0.8333, 0.3933], ["C", 0.0, 0.0, 0.3933], ["C", 0.1667, 0.3333, 0.3933], ["C", 0.3333, 0.6667, 0.3933], ["C", 0.3333, 0.1667, 0.3933], ["C", 0.5, 0.5, 0.3933], ["C", 0.6667, 0.8333, 0.3933], ["C", 0.5, 1.0, 0.3933], ["C", 0.6667, 0.3333, 0.3933], ["C", 0.8333, 0.6667, 0.3933], ["C", 0.8333, 0.1667, 0.3933], ["Si", 1.0, 0.5, 0.3546], ["Si", 0.1667, 0.8333, 0.3546], ["Si", 0.0, 0.0, 0.3546], ["Si", 0.1667, 0.3333, 0.3546], ["Si", 0.3333, 0.6667, 0.3546], ["Si", 0.3333, 0.1667, 0.3546], ["Si", 0.5, 0.5, 0.3546], ["Si", 0.6667, 0.8333, 0.3546], ["Si", 0.5, 1.0, 0.3546], ["Si", 0.6667, 0.3333, 0.3546], ["Si", 0.8333, 0.6667, 0.3546], ["Si", 0.8333, 0.1667, 0.3546], ["C", 0.1667, 0.6667, 0.3417], ["C", 0.3333, 0.0, 0.3417], ["C", 0.1667, 0.1667, 0.3417], ["C", 0.3333, 0.5, 0.3417], ["C", 0.5, 0.8333, 0.3417], ["C", 0.5, 0.3333, 0.3417], ["C", 0.6667, 0.6667, 0.3417], ["C", 0.8333, 0.0, 0.3417], ["C", 0.6667, 0.1667, 0.3417], ["C", 0.8333, 0.5, 0.3417], ["C", 0.0, 0.8333, 0.3417], ["C", 0.0, 0.3333, 0.3417], ["H", 0.1667, 0.6667, 0.3198], ["H", 0.3333, 0.0, 0.3198], ["H", 0.1667, 0.1667, 0.3198], ["H", 0.3333, 0.5, 0.3198], ["H", 0.5, 0.8333, 0.3198], ["H", 0.5, 0.3333, 0.3198], ["H", 0.6667, 0.6667, 0.3198], ["H", 0.8333, 0.0, 0.3198], ["H", 0.6667, 0.1667, 0.3198], ["H", 0.8333, 0.5, 0.3198], ["H", 0.0, 0.8333, 0.3198], ["H", 0.0, 0.3333, 0.3198], ["Si", 0.9927, 0.4929, 0.0002], ["Si", 0.1626, 0.829, 0.9978], ["Si", 0.0033, 0.0091, 0.9992], ["Si", 0.1671, 0.3409, 0.9972], ["Si", 0.3429, 0.6724, 0.9982], ["Si", 0.3293, 0.1651, 0.9986], ["Si", 0.5057, 0.5026, 0.9992], ["Si", 0.6744, 0.8314, 0.0007], ["Si", 0.4958, 0.0012, 0.0002], ["Si", 0.6638, 0.3316, 0.009], ["Si", 0.831, 0.6646, 0.0011], ["Si", 0.8302, 0.1624, 0.9995], ["C", 0.1663, 0.6634, 0.0108], ["C", 0.3283, 0.9967, 0.0123], ["C", 0.1683, 0.1728, 0.0124], ["C", 0.3378, 0.5037, 0.0116], ["C", 0.5056, 0.8378, 0.0121], ["C", 0.4972, 0.332, 0.0132], ["C", 0.6672, 0.6646, 0.014], ["C", 0.8348, 0.001, 0.0134], ["C", 0.6651, 0.1649, 0.0133], ["C", 0.8323, 0.4994, 0.0144], ["C", 0.9998, 0.8351, 0.0115], ["C", 0.9964, 0.3302, 0.0125], ["Si", 0.1672, 0.6659, 0.0505], ["Si", 0.331, 0.9984, 0.0509], ["Si", 0.1667, 0.1678, 0.0507], ["Si", 0.3342, 0.5009, 0.0505], ["Si", 0.5006, 0.8335, 0.051], ["Si", 0.4984, 0.333, 0.0523], ["Si", 0.6664, 0.6666, 0.0518], ["Si", 0.8344, 0.0006, 0.0514], ["Si", 0.6665, 0.1656, 0.0525], ["Si", 0.8337, 0.5003, 0.0529], ["Si", 0.0004, 0.8346, 0.0508], ["Si", 0.0001, 0.3322, 0.051], ["C", 0.1667, 0.5, 0.0643], ["C", 0.3333, 0.8333, 0.0643], ["C", 0.1667, 1.0, 0.0643], ["C", 0.3333, 0.3333, 0.0643], ["C", 0.5, 0.6667, 0.0643], ["C", 0.5, 0.1667, 0.0643], ["C", 0.6667, 0.5, 0.0643], ["C", 0.8333, 0.8333, 0.0643], ["C", 0.6667, 1.0, 0.0643], ["C", 0.8333, 0.3333, 0.0643], ["C", 0.0, 0.6667, 0.0643], ["C", 0.0, 0.1667, 0.0643], ["Si", 0.1667, 0.5, 0.103], ["Si", 0.3333, 0.8333, 0.103], ["Si", 0.1667, 1.0, 0.103], ["Si", 0.3333, 0.3333, 0.103], ["Si", 0.5, 0.6667, 0.103], ["Si", 0.5, 0.1667, 0.103], ["Si", 0.6667, 0.5, 0.103], ["Si", 0.8333, 0.8333, 0.103], ["Si", 0.6667, 1.0, 0.103], ["Si", 0.8333, 0.3333, 0.103], ["Si", 0.0, 0.6667, 0.103], ["Si", 0.0, 0.1667, 0.103], ["C", 0.1667, 0.6667, 0.1159], ["C", 0.3333, 0.0, 0.1159], ["C", 0.1667, 0.1667, 0.1159], ["C", 0.3333, 0.5, 0.1159], ["C", 0.5, 0.8333, 0.1159], ["C", 0.5, 0.3333, 0.1159], ["C", 0.6667, 0.6667, 0.1159], ["C", 0.8333, 0.0, 0.1159], ["C", 0.6667, 0.1667, 0.1159], ["C", 0.8333, 0.5, 0.1159], ["C", 0.0, 0.8333, 0.1159], ["C", 0.0, 0.3333, 0.1159], ["Si", 0.1667, 0.6667, 0.1545], ["Si", 0.3333, 0.0, 0.1545], ["Si", 0.1667, 0.1667, 0.1545], ["Si", 0.3333, 0.5, 0.1545], ["Si", 0.5, 0.8333, 0.1545], ["Si", 0.5, 0.3333, 0.1545], ["Si", 0.6667, 0.6667, 0.1545], ["Si", 0.8333, 0.0, 0.1545], ["Si", 0.6667, 0.1667, 0.1545], ["Si", 0.8333, 0.5, 0.1545], ["Si", 0.0, 0.8333, 0.1545], ["Si", 0.0, 0.3333, 0.1545], ["C", 1.0, 0.5, 0.1673], ["C", 0.1667, 0.8333, 0.1673], ["C", 0.0, 0.0, 0.1673], ["C", 0.1667, 0.3333, 0.1673], ["C", 0.3333, 0.6667, 0.1673], ["C", 0.3333, 0.1667, 0.1673], ["C", 0.5, 0.5, 0.1673], ["C", 0.6667, 0.8333, 0.1673], ["C", 0.5, 1.0, 0.1673], ["C", 0.6667, 0.3333, 0.1673], ["C", 0.8333, 0.6667, 0.1673], ["C", 0.8333, 0.1667, 0.1673], ["Si", 1.0, 0.5, 0.206], ["Si", 0.1667, 0.8333, 0.206], ["Si", 0.0, 0.0, 0.206], ["Si", 0.1667, 0.3333, 0.206], ["Si", 0.3333, 0.6667, 0.206], ["Si", 0.3333, 0.1667, 0.206], ["Si", 0.5, 0.5, 0.206], ["Si", 0.6667, 0.8333, 0.206], ["Si", 0.5, 1.0, 0.206], ["Si", 0.6667, 0.3333, 0.206], ["Si", 0.8333, 0.6667, 0.206], ["Si", 0.8333, 0.1667, 0.206], ["C", 0.1667, 0.6667, 0.2189], ["C", 0.3333, 0.0, 0.2189], ["C", 0.1667, 0.1667, 0.2189], ["C", 0.3333, 0.5, 0.2189], ["C", 0.5, 0.8333, 0.2189], ["C", 0.5, 0.3333, 0.2189], ["C", 0.6667, 0.6667, 0.2189], ["C", 0.8333, 0.0, 0.2189], ["C", 0.6667, 0.1667, 0.2189], ["C", 0.8333, 0.5, 0.2189], ["C", 0.0, 0.8333, 0.2189], ["C", 0.0, 0.3333, 0.2189], ["H", 0.1667, 0.6667, 0.2408], ["H", 0.3333, 0.0, 0.2408], ["H", 0.1667, 0.1667, 0.2408], ["H", 0.3333, 0.5, 0.2408], ["H", 0.5, 0.8333, 0.2408], ["H", 0.5, 0.3333, 0.2408], ["H", 0.6667, 0.6667, 0.2408], ["H", 0.8333, 0.0, 0.2408], ["H", 0.6667, 0.1667, 0.2408], ["H", 0.8333, 0.5, 0.2408], ["H", 0.0, 0.8333, 0.2408], ["H", 0.0, 0.3333, 0.2408], ["O", 0.7575, 0.7253, 0.7257], ["La", 0.1018, 0.6013, 0.6284], ["La", 0.7337, 0.429, 0.9413], ["O", 0.5137, 0.3092, 0.9124], ["La", 0.3325, 0.8648, 0.6977], ["La", 0.6134, 0.9294, 0.9399], ["N", 0.578, 0.3577, 0.8491], ["La", 0.1587, 0.6215, 0.8146], ["O", 0.1555, 0.8186, 0.9638], ["O", 0.8521, 0.7653, 0.8456], ["O", 0.6953, 0.2582, 0.7969], ["La", 0.7187, 0.1905, 0.6236], ["O", 0.2437, 0.1983, 0.648], ["O", 0.0844, 0.4053, 0.7931], ["O", 0.1026, 0.1686, 0.7771], ["O", 0.8727, 0.1695, 0.594], ["O", 0.5813, 0.7472, 0.8664], ["O", 0.4966, 0.9872, 0.9021], ["O", 0.825, 0.6802, 0.5952], ["N", 0.1652, 0.3643, 0.9627], ["La", 0.269, 0.0048, 0.6225], ["O", 0.5248, 0.4961, 0.9663], ["O", 0.8259, 0.9742, 0.9147], ["La", 0.9968, 0.6998, 0.875], ["O", 0.2863, 0.529, 0.8408], ["N", 0.502, 0.818, 0.7177], ["O", 0.784, 0.7302, 0.6512], ["La", 0.4058, 0.8108, 0.8669], ["O", 0.1955, 0.6524, 0.892], ["La", 0.09, 0.3866, 0.8732], ["O", 0.4377, 0.1136, 0.7098], ["O", 0.3458, 0.197, 0.5932], ["La", 0.8692, 0.1752, 0.8057], ["N", 0.0559, 0.1495, 0.8433], ["O", 0.8253, 0.6406, 0.9683], ["O", 0.9846, 0.4728, 0.5928], ["O", 0.3825, 0.3565, 0.7214], ["N", 0.289, 0.8176, 0.6518], ["La", 0.5785, 0.5136, 0.8809], ["La", 0.378, 0.7681, 0.7585], ["La", 0.1841, 0.2862, 0.6097], ["O", 0.4695, 0.4902, 0.5939], ["N", 0.4984, 0.0048, 0.6002], ["La", 0.0775, 0.3519, 0.7465], ["O", 0.6607, 0.8246, 0.5936], ["O", 0.7928, 0.9282, 0.7948], ["O", 0.692, 0.07, 0.8484], ["O", 0.4092, 0.0021, 0.7683], ["O", 0.8054, 0.1445, 0.9664], ["O", 0.9794, 0.6531, 0.7931], ["La", 0.5509, 0.5162, 0.7537], ["O", 0.0417, 0.8968, 0.7557], ["O", 0.2995, 0.633, 0.5945], ["La", 0.9081, 0.8267, 0.9378], ["O", 0.9498, 0.4945, 0.844], ["Y", 0.7589, 0.4689, 0.8168], ["La", 0.5687, 0.3462, 0.692], ["N", 0.8863, 0.313, 0.9073], ["La", 0.5931, 0.7255, 0.8153], ["La", 0.6449, 0.5089, 0.6251], ["O", 0.4976, 0.0149, 0.9668], ["La", 0.2642, 0.3382, 0.8085], ["La", 0.3211, 0.0084, 0.9347], ["La", 0.8228, 0.9616, 0.8677], ["La", 0.8739, 0.9755, 0.7452], ["O", 0.0753, 0.1702, 0.7179], ["La", 0.9375, 0.654, 0.7467], ["O", 0.1371, 0.4106, 0.6455], ["N", 0.218, 0.9363, 0.8381], ["La", 0.2636, 0.1278, 0.7462], ["O", 0.364, 0.6958, 0.9646], ["O", 0.7021, 0.9598, 0.6461], ["O", 0.1035, 0.9212, 0.9025], ["O", 0.6702, 0.3436, 0.5946], ["O", 0.153, 0.805, 0.5948], ["N", 0.7996, 0.5992, 0.9071], ["O", 0.1542, 0.6532, 0.7339], ["La", 0.4539, 0.0687, 0.814], ["O", 0.6941, 0.8216, 0.9678], ["La", 0.6471, 0.7487, 0.6861], ["La", 0.6367, 0.1893, 0.7498], ["Y", 0.3465, 0.348, 0.9407], ["La", 0.4785, 0.8067, 0.6244], ["La", 0.6755, 0.2306, 0.8806], ["O", 0.959, 0.4792, 0.9672], ["La", 0.1564, 0.5727, 0.94], ["O", 0.6875, 0.5965, 0.7928], ["O", 0.408, 0.584, 0.7803], ["O", 0.4149, 0.2842, 0.7796], ["Y", 0.8408, 0.896, 0.6206], ["O", 0.7099, 0.4221, 0.733], ["O", 0.6843, 0.3447, 0.653], ["La", 0.0144, 0.8985, 0.8088], ["O", 0.4286, 0.8287, 0.8149], ["N", 0.8492, 0.1844, 0.7543], ["N", 0.335, 0.1713, 0.9643], ["N", 0.1886, 0.2881, 0.9034], ["La", 0.2229, 0.1239, 0.8723], ["O", 0.0044, 0.0257, 0.966], ["La", 0.2349, 0.3367, 0.6811], ["N", 0.0449, 0.0282, 0.5976], ["O", 0.4981, 0.5069, 0.67], ["Y", 0.981, 0.1977, 0.935]]}, "definitions": "The barrier for holes is the channel's valence edge less the insulator's, and that for electrons is the insulator's conduction edge less the channel's. By our own rule, the glass's valence edge passes over one filled level for every 20 anions, which in oxides usually puts it 0.2 to 0.7 eV under the highest, and with nitrogen can put it further. Its conduction edge passes over up to as many empty levels that are spread over fewer than ten atoms.", "run_times": ["r²SCAN and HSE06 on the channel's crystal (8 atoms): 8 s on 16 vCPUs (Intel Xeon).", "melt, quench and vibrations of the glass with PET-MAD, 6 runs (92 atoms): 2,166 to 2,359 s each on 4 vCPUs (AMD EPYC).", "r²SCAN relaxation of the glass in the DFT code, 6 runs (92 atoms): 174 to 456 s each on 16 vCPUs (AMD EPYC).", "levels of the glass in the DFT code, once with HSE06 and twice with dielectric-dependent PBE0, 6 runs (92 atoms): 299 to 499 s each on 16 vCPUs (AMD EPYC, Intel Xeon).", "melt and quench of the insulator on the channel with PET-MAD, 10 runs (271 atoms): 643 to 1,939 s each on 16 vCPUs (AMD EPYC, Intel Xeon).", "r²SCAN relaxation of the stack in the DFT code, 10 runs (367 atoms): 339 to 830 s each on 16 vCPUs (AMD EPYC, Intel Xeon)."]}